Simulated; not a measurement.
{"formula": "Sr2FeWO6", "space_group": "P2_1/c", "property": "barrier to an ion's migration", "of": {"ion": "Sr", "charge": 2, "mechanism": "vacancy", "path": "the easiest"}, "method": {"name": "r²SCAN+U (U = 2.5 eV on Fe and 3 eV on W) in a supercell, on paths from nudged elastic bands in the learned potential PET-OMat", "program": "The DFT code, with UPET 0.3.1 and ASE 3.30 for the paths", "known_error": ""}, "notes": ["The barrier is the least energy, above the lowest form of one isolated vacancy, at which the hops that were found join into an endless path. The energy to make the vacancy, its binding to other defects, and zero-point motion are left out.", "The supercell has 80 atoms and repeats every 11.2 Å, with the crystal's lattice held. The vacancy is made by removing Sr²⁺, against a uniform background charge, so no polaron goes with it.", "The potential's own figures and the size corrections come from structures that the learned potential PET-OMat relaxed and DFT didn't. The potential was trained on PBE, and has no notion of charge.", "Each energy has its own size correction, for the strain between the defect and its periodic copies, which the potential finds in a cell of 320 atoms. By a sum over point charges, the charge's interaction with its copies makes the barrier too high by about 0.8 eV divided by the static permittivity, which wasn't calculated.", "To the potential this lattice is squeezed, with a mean pressure of 3.7 GPa, which can shift its own values. PET-OMat learned the oxides and fluorides of Fe and W with a Hubbard U. PET-OMat takes no spins as input, and learned mostly from parallel ones.", "The search follows a limited number of forms and hops, and can miss a lower path.", "Fixed settings of the search for hops, unless a run says otherwise: BFGS relaxes the defect's forms to 0.015 eV/Å or for 150 steps, whichever comes first. Each hop is first relaxed halfway along, in up to 5 of the roomiest ways past the atoms in between. Only hops that may bear on a barrier, and a few more, get a band, by one of those ways. Another way gets one only if its middle lies below that band's top, so a lower way can be missed. A band starts with 5 to 9 images between its ends, and has springs of 1 eV/Å² and the improved tangent. FIRE moves it to 0.3 eV/Å or for 25 steps, and then, with its top image climbing and looser limits for the others, to 0.04 eV/Å or for 80 steps. A band that passes a resting place is split there. A top image that hasn't settled is then moved on its own, by BFGS. A hop is given up if its ends relax to other places, if over 0.12 eV/Å is left on its top image, or if an atom jumps over 2.2 Å between images. In a larger cell BFGS relaxes each form and saddle to 0.01 eV/Å or for 110 steps, with a saddle kept from moving along its unstable mode, or along its band if none is found. It counts as lost there if its fastest atom's distance to one of its 4 nearest neighbours changes by over 0.3 Å. Any band still running 120 minutes into the search is stopped, and so is any relaxation at 180 minutes.", "Fixed settings of the denser bands in PET-OMat: up to 12 hops that still have no saddle, and may decide the easiest path or the barrier that was asked for, get such bands from two starts, and keep the lower. Those have 7 to 35 images between their ends, whatever number the run has set, and springs of 5 eV/Å². FIRE moves them whole for up to 250 steps, and only then do their top images climb, by BFGS. They are given up 220 minutes into the search, and in this potential the search's other two limits on time are 180 minutes longer than usual.", "Fixed settings of DFT's correction of a hop: it takes up to 10 quasi-Newton steps, which start from the potential's force constants and move no atom over 0.2 Å. They end once the next is predicted to change the energy by under 0.02 eV, or 0.06 after the last that is allowed, and that change is added. A saddle whose first forces reach 0.15 eV/Å (rms) is also tested by a step off it, if any step is left.", "The values leave out spin–orbit coupling.", "The remaining notes are on the crystal's structure and ground state.", "In our tests on oxides, the gap in r²SCAN with a U missed measured ones by 0.5 eV on average, and was about as often too wide as too narrow.", "r²SCAN+U can choose the wrong magnetic order, or give one to a crystal that really has none."], "caution": "Some of these results are doubtful; see the notes after them.", "structure": {"cell": {"a": 5.695, "b": 5.674, "c": 9.721, "beta": 126.11}, "sites": [["Sr", "4e", 0.2533, 0.0246, 0.7488], ["Fe", "2a", 0, 0, 0], ["W", "2d", 0.5, 0, 0.5], ["O", "4e", 0.1982, 0.0058, 0.2584], ["O", "4e", 0.2718, 0.7102, 0.0318], ["O", "4e", 0.3219, 0.2367, 0.0298]], "relaxed_in": "r²SCAN+U (U = 2.5 eV on Fe and 3 eV on W)", "starting_structure": "a measured one from the Crystallography Open Database"}, "values": {"barrier_eV": 2.4, "path_crosses_the_crystal": "along [101]", "hops_calculated_in_DFT": [{"between": "two Sr sites", "length_Å": 3.96, "saddle_above_the_lowest_form_eV": 2.27}, {"between": "two Sr sites", "length_Å": 3.92, "saddle_above_the_lowest_form_eV": 2.4}], "neighbours_of_the_moving_ion": {"at_the_limiting_saddle": "4 O at 2.31 to 2.36 Å and 2 Fe at 2.95 Å", "nearest_other_atom_there": "W at 3.08 Å", "nearest_O_there_had_they_not_moved": "1.83 to 2.25 Å", "nearest_O_when_it_is_on_its_lattice_site": "8 at 2.54 to 2.81 Å"}, "size_correction_in_the_barrier_eV": -0.24, "by_the_learned_potential_alone": {"barrier_eV": 2.52, "energies_along_the_limiting_hop_without_size_correction_eV": [0.0, 0.27, 1.04, 2.12, 2.75, 2.21, 1.1, 0.28, 0.0], "limiting_hop_bows_by_Å": 0.0}}, "ground_state": {"method": "r²SCAN+U", "program": "dft", "energy_above_hull_meV_per_atom": 0, "magnetic_order": "antiferromagnetic"}, "notes_on_the_results": {"notes": ["Those differ slightly, which adds to the error of any difference between the runs, and can by itself fail a check.", "The supercell's net moment is 0.0 μB with the vacancy at rest, and 0.0 at the saddle. Each was started from one pattern of spins, and other states of the spins or orbitals, which weren't searched, could shift the barrier.", "On the potential's vacancy and saddle, r²SCAN+U found forces of 0.18 eV/Å (rms). Relaxing them in r²SCAN+U moved atoms by up to 0.11 Å. That took 1 step for the vacancy and 3 steps for the saddle.", "Of 10 candidate hops, the potential has a finished band for 4. The search dropped 6 of the 10 beforehand, for lying over about 5 eV halfway or for sliding to another resting place. With no correction for the cell's size, it has the limiting hop's top at 2.75 eV. The lowest hops that this calculation left to the potential are one of 3.98 Å along ⟨110⟩, with its top at 3.19 eV; one of 4.06 Å along ⟨110⟩, at 3.29 eV.", "Joining hops into one network in all three directions takes 2.76 eV, by a calculation that rests partly on structures which only the potential relaxed.", "In the supercell the potential has 2.75 eV for the saddle that limits its own easiest path, and on the same structures, with no atom moved, a second potential, MACE-MPA-0, has 2.68 eV.", "The remaining notes are on the crystal's structure and ground state.", "The lowest calculated mixture of competing phases rests on the fitted energy of Fe, with which that metal's compounds are usually off by 0.1 eV for each of its atoms, and seldom by over 0.3. Alloys and other metal-rich compounds of Fe are left out in r²SCAN+U, and one of them might lower the mixture."]}, "run_times": {"this_property": ["The learned potential PET-OMat, relaxations and nudged elastic bands for a vacancy's hops, then single points of the smaller cell in MACE-MPA-0 (79 atoms, at least 4 paths, minima and saddles relaxed again with 319 atoms): 4.0 min on 16 vCPUs (Intel Xeon).", "The learned potential PET-OMat, finite-difference Hessian to precondition DFT's steps, 3 runs (79 atoms): 61 to 63 s each on 4 vCPUs (AMD EPYC), summing to 3.1 min.", "r²SCAN+U single point, 11 runs (79 atoms, 1 k-point, spin-polarised, charged cell): 2.3 to 11 min each on 4 vCPUs (Intel Xeon), summing to 45 min.", "r²SCAN+U single point, with its SCF unconverged, 2 runs (79 atoms, 1 k-point, spin-polarised, charged cell): 17 to 25 min each on 4 vCPUs (Intel Xeon).", "r²SCAN+U single point, 2 runs (79 atoms, 1 k-point, spin-polarised, charged cell): 3.8 to 5.8 min each on 16 vCPUs.", "Together these used 9.6 vCPU-hours."]}}